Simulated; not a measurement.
{"material": "Pm-3m NdCd(111) on P6₃/mmc Tl(0001)", "family": "joints between two conductors", "design": {"substrate": "Tl", "film": "NdCd", "fit": 1}, "method": "One abrupt interface between two stoichiometric slabs in vacuum, at 0 K, with the film strained to the substrate. Indices are on the axes of each space group's standard setting. Each crystal was relaxed beforehand in r²SCAN+rVV10 in VASP. The learned potential PET-MAD ranked its faces and endings, and with D3 chose the arrangement, and but for magnetic metals and some other magnets set the film's thinning and inner displacements and each slab's far face, which DFT holds as they are. r²SCAN+rVV10 in our DFT code (PAW, 480 eV, dipole correction) relaxed up to 6 Å on each side of the interface, and the same atoms of each slab alone, for up to three pairs of endings. The values are those of the pair with the highest work of separation less the cost of its two cuts, which is the potential's less what the bare slabs gain in DFT.", "check_against_measurements": {"summary": "The works were compared with published values for 30 pairs. The 6 pairs of solid elements, whose values rest on estimated surface energies, were 0.27 J/m² off (root mean square), but the 24 of a metal on a carbide, nitride or boride, mostly measured as liquid drops and then raised by 28% (the median by which the solid metals' calculated surface energies exceed their liquids' measured surface tensions), were 1.3 J/m² too high on average, and their differences hardly beat predicting none (1.15 against 1.26 J/m²). The work functions of 41 faces, nearly all of elements, were 0.31 eV off, and 0.11 eV too low on average. Works between other compounds, and the distance, are unchecked. About a fifth of the library was added after this comparison: most of its magnets, ordered alloys and semimetals, every crystal of over 24 atoms, and those with Pr, Nd or a noble gas.", "properties": {"work of separation": {"bar": "missed, with an error in a change of 1.18 J/m², against a bar of 0.45 and 1.44 for predicting no change", "least_change_taken_as_resolved": "1.45 J/m²"}, "contact potential": {"bar": "missed, with an error in a change of 0.41 eV, against a bar of 0.30 and 0.82 for predicting no change", "least_change_taken_as_resolved": "0.45 eV"}}}, "warnings": ["The 4f electrons of Nd are held in the core, as for a trivalent atom, by pslibrary's PAW files with an added f projector that was set by agreement with VASP.", "Nothing tests how far the two crystals would react in time, or whether this interface could be grown. Other faces, endings or oxygen contents can give very different values."], "caution": "Some of these results are doubtful; see the notes after them.", "substrate": {"formula": "Tl", "space_group": "P6_3/mmc", "lattice_lengths_A": [3.499, 3.499, 5.533], "face": "(0001)", "cells_in_the_ending": 1, "outer_planes_before_relaxing": "Tl, Tl at 2.8 Å", "bare_work_function_eV": 3.67}, "film": {"formula": "NdCd", "space_group": "Pm-3m", "lattice_lengths_A": [3.823, 3.823, 3.823], "face": "(111)", "cells_in_the_ending": 1, "outer_planes_before_relaxing": "Nd, Cd at 1.1 Å, Nd at 2.2 Å", "on_the_relaxed_bare_face": "each element's outermost atom lies at a depth of 0.0 Å for Nd and 0.9 Å for Cd", "note": "The lattice lengths are the unstrained crystal's, and the bare levels the strained film's.", "bare_work_function_eV": 2.52}, "fit": "3 cells of NdCd(111) on 7 of Tl(0001), with [11-2] along [5-4-10], in 74.2 Å² and 71 atoms; the film is strained by −1.1% and −1.1% in the plane and +1.1% along its normal", "values": {"work_of_separation_J_per_m2": 1.75, "shortest_distance_across_A": 3.08, "contact_potential_eV": -1.14}, "standard_errors": {}, "definitions": {"work_of_separation_J_per_m2": "The energy to part the interface into two relaxed slabs, with the film still strained.", "shortest_distance_across_A": "The shortest distance between an atom of the substrate and one of the film.", "contact_potential_eV": "The film's work function less the substrate's, on the bare faces that join."}, "search": ["the learned potential PET-MAD, with D3's dispersion, relaxed 32 placings of 2 pairs of endings, and has a work of separation of 1.76 J/m² for this one", "Tl ends, before relaxing and in one cell of its face, in Tl, Tl at 2.8 Å", "NdCd ends, before relaxing and in one cell of its face, in Nd, Cd at 1.1 Å, Nd at 2.2 Å", "the potential has no spin, and was given La in place of Nd"], "other_endings": ["in the same DFT with NdCd ending in Cd, Nd at 1.1 Å, Cd at 2.2 Å, which ranks 0.33 J/m² behind: contact potential +0.12 eV and work of separation 1.45 J/m², with a bare work function of 3.78 eV for NdCd and Cd–Tl nearest across (its joined cell's furthest atom, of Tl, moved 1.71 Å; less sure, for a rearranged joined cell)"], "bonding": "shortest distance across 3.08 Å (Cd–Tl, the film's atom first); contacts within 1.17 times their covalent radii and 0.7 Å of both atoms' shortest: Cd–Tl 2.7 per nm² at 3.08–3.11 Å, Nd–Tl 32.3 per nm² at 3.22–3.71 Å", "structure": {"cell_A": [[-1.749, 9.09, 0.0], [-6.998, -6.06, 0.0], [0.0, 0.0, 40.32]], "symbols": "Tl Tl Tl Tl Tl Tl Tl Tl Tl Tl Tl Tl Tl Tl Tl Tl Tl Tl Tl Tl Tl Tl Tl Tl Tl Tl Tl Tl Tl Tl Tl Tl Tl Tl Tl Cd Nd Cd Nd Cd Nd Cd Nd Cd Nd Cd Nd Cd Nd Cd Nd Cd Nd Cd Nd Cd Nd Cd Nd Cd Nd Cd Nd Cd Nd Cd Nd Cd Nd Cd Nd", "substrate_atoms": 35, "positions_from_the_learned_potential_A": [[-3.5, -2.02, 7.38], [-5.25, -1.01, 10.19], [-3.5, -2.02, 12.95], [-5.46, -1.19, 15.69], [-3.56, -1.89, 18.43], [-5.25, 1.01, 7.38], [-7.0, 2.02, 10.19], [-5.25, 1.01, 12.95], [-6.91, 2.21, 15.49], [-4.14, 1.48, 16.96], [-1.75, 1.01, 7.38], [-3.5, 2.02, 10.19], [-1.75, 1.01, 12.95], [-1.76, 2.94, 15.46], [-1.22, 0.11, 19.28], [-3.5, 4.04, 7.38], [-5.25, 5.05, 10.19], [-3.5, 4.04, 12.95], [-4.69, 5.03, 15.89], [-1.78, 3.14, 18.79], [-7.0, 4.04, 7.38], [-7.0, -4.04, 10.19], [-7.0, 4.04, 12.95], [-6.14, -4.13, 16.95], [-4.72, 4.16, 19.27], [-7.0, -2.02, 7.38], [-1.75, 5.05, 10.19], [-7.0, -2.02, 12.95], [-1.53, 5.81, 16.78], [-6.41, -0.92, 19.38], [-1.75, 7.07, 7.38], [-1.75, -1.01, 10.19], [-1.75, 7.07, 12.95], [-1.64, -0.65, 15.9], [-7.03, 2.12, 18.74], [-4.7, 4.13, 32.94], [-7.04, 2.11, 32.12], [-5.87, -3.95, 31.15], [-4.7, 4.14, 29.74], [-7.03, 2.12, 28.72], [-5.87, -3.94, 27.46], [-4.7, 4.14, 26.34], [-7.04, 2.12, 25.3], [-5.9, -3.95, 23.88], [-4.71, 4.18, 22.95], [-7.04, 2.12, 21.99], [-5.87, -3.96, 20.39], [-6.45, -0.92, 32.94], [-1.79, 3.12, 32.12], [-2.37, 6.15, 31.15], [-6.45, -0.92, 29.74], [-1.79, 3.13, 28.72], [-2.37, 6.16, 27.46], [-6.45, -0.91, 26.34], [-1.79, 3.13, 25.31], [-2.34, 6.15, 23.83], [-6.42, -0.91, 22.96], [-1.79, 3.15, 22.01], [-2.4, 6.18, 20.28], [-1.21, 0.09, 32.94], [-3.54, -1.93, 32.12], [-4.12, 1.1, 31.15], [-1.21, 0.09, 29.74], [-3.54, -1.92, 28.72], [-4.12, 1.11, 27.46], [-1.2, 0.1, 26.34], [-3.53, -1.92, 25.25], [-4.13, 1.15, 23.88], [-1.23, 0.08, 22.95], [-3.53, -1.91, 21.87], [-4.11, 1.13, 20.38]], "relaxed_positions_A": [[-3.5, -2.02, 7.38], [-5.25, -1.01, 10.19], [-3.5, -2.02, 12.95], [-5.53, -1.14, 15.82], [-3.51, -1.94, 18.32], [-5.25, 1.01, 7.38], [-7.0, 2.02, 10.19], [-5.25, 1.01, 12.95], [-6.89, 2.19, 15.47], [-4.12, 1.62, 17.01], [-1.75, 1.01, 7.38], [-3.5, 2.02, 10.19], [-1.75, 1.01, 12.95], [-1.73, 3.01, 15.44], [-1.19, 0.09, 19.25], [-3.5, 4.04, 7.38], [-5.25, 5.05, 10.19], [-3.5, 4.04, 12.95], [-4.81, 5.0, 15.82], [-1.76, 3.16, 18.85], [-7.0, 4.04, 7.38], [-7.0, -4.04, 10.19], [-7.0, 4.04, 12.95], [-6.23, -4.22, 16.99], [-4.72, 4.14, 19.3], [-7.0, -2.02, 7.38], [-1.75, 5.05, 10.19], [-7.0, -2.02, 12.95], [-1.7, 5.88, 16.86], [-6.38, -0.93, 19.41], [-1.75, 7.07, 7.38], [-1.75, -1.01, 10.19], [-1.75, 7.07, 12.95], [-1.76, -0.61, 15.82], [-7.01, 2.06, 18.79], [-4.67, 4.12, 32.68], [-7.01, 2.1, 31.85], [-5.84, -3.96, 30.89], [-4.67, 4.13, 29.48], [-7.0, 2.12, 28.46], [-5.84, -3.94, 27.2], [-4.67, 4.14, 26.08], [-7.02, 2.12, 25.12], [-5.86, -3.95, 23.84], [-4.7, 4.14, 22.83], [-7.01, 2.09, 21.9], [-5.81, -3.94, 20.43], [-6.42, -0.93, 32.68], [-1.76, 3.11, 31.85], [-2.34, 6.14, 30.89], [-6.42, -0.92, 29.48], [-1.76, 3.13, 28.46], [-2.34, 6.16, 27.2], [-6.42, -0.91, 26.08], [-1.77, 3.13, 25.14], [-2.34, 6.15, 23.79], [-6.42, -0.91, 22.84], [-1.76, 3.15, 21.94], [-2.45, 6.19, 20.36], [-1.17, 0.08, 32.68], [-3.51, -1.94, 31.85], [-4.09, 1.09, 30.89], [-1.18, 0.09, 29.48], [-3.5, -1.92, 28.46], [-4.09, 1.11, 27.2], [-1.17, 0.1, 26.08], [-3.51, -1.93, 25.1], [-4.09, 1.13, 23.84], [-1.18, 0.1, 22.83], [-3.5, -1.93, 21.84], [-4.03, 1.05, 20.44]], "largest_force_eV_per_A": 0.038}, "notes_on_the_results": {"warnings": ["The joined cell has rearranged, moving an atom of Tl in Tl by 2.4 Å, and another search could end elsewhere.", "In the joined cell, through much of the slab of Tl, some distances between neighbours have changed by about 0.6 Å beyond any strain, so it may no longer have the structure that is named."]}, "run_times": ["structure search with the learned potential PET-MAD and D3 (71 atoms): 85 s on 16 vCPUs (Intel Xeon).", "r²SCAN+rVV10 relaxation of a slab in our DFT code, 5 runs (35 to 71 atoms): 57 to 308 s each on 16 vCPUs (Intel Xeon).", "r²SCAN+rVV10 single point of a slab in our DFT code, 5 runs (35 to 71 atoms): 34 to 288 s each on 16 vCPUs (Intel Xeon)."]}